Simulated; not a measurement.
{"formula": "La0.625Y0.375VO4", "space_group": "I4_1/amd", "property": "random alloy", "of": {"alloy": "La1-xYxVO4", "x": 0.375}, "method": {"name": "r²SCAN on a special quasirandom cell of 96 atoms, at 0 K and without the entropy of mixing; the gap is HSE06's without spin–orbit coupling, self-consistent on one k-point, plus what a dense mesh adds in the end members, and with degenerate band edges averaged", "program": "The DFT code, and icet 4.0 for the arrangement", "known_error": "In our tests on 35 oxides of early transition metals to which it gave over 4 eV, HSE06's gap was always wider than the measured one, mostly an edge of absorption, by 1.0 eV on average; in 15 alloys, mostly of tetrahedral semiconductors, its bowing was 0.2 eV off on average."}, "notes": ["A point with no name holds a band edge of an end member, and in the alloy may lie on a valley's slope.", "In our tests two codes' mixing energies differed by up to 1.3 meV per atom, which here would be 0.03 eV in the interaction parameter.", "The distances are means over each shared site's 8 nearest atoms.", "Our list of phases has no other structure of this formula, so none was compared.", "Coordinates of k are in the reciprocal axes of the conventional cell."], "caution": "Some of these results are doubtful; see the notes after them.", "values": {"band_gap_eV": 4.53, "band_gap_with_spin_orbit_eV": 4.53, "gap_type": null, "valence_top_at": "Γ", "conduction_bottom_at": "Γ", "gaps_to_the_conduction_edge_at_other_points_eV": {"near k = (0, 0, 0.19)": 4.66}, "bowing_at_this_x_eV": 0.15, "end_members_gaps_in_this_structure_eV": {"LaVO4": 4.58, "YVO4": 4.49}, "mixing_energy_meV_per_atom": 10.1, "interaction_parameter_eV_per_shared_site": 0.258, "formation_energy_eV_per_atom": -3.279, "density_g_per_cm3": 4.49, "volume_Å3_per_atom": 14.48, "volume_above_vegards_law_percent": 0.1, "mean_nearest_neighbour_distances_Å": {"La–O": 2.5, "Y–O": 2.4}}, "structure": {"origin_choice": 2, "cell": {"a": 7.342, "c": 6.449}, "sites": [[{"La": 0.625, "Y": 0.375}, "4a", 0, 0.75, 0.125], ["V", "4b", 0, 0.25, 0.375], ["O", "16h", 0, 0.0704, 0.2062]], "relaxed_in": "r²SCAN", "starting_structure": "one between the relaxed LaVO4 and YVO4, both begun in the structure of LaVO4, which is a calculated one from the Materials Project"}, "ground_state": {"method": "r²SCAN", "program": "dft", "energy_above_hull_meV_per_atom": 10}, "notes_on_the_results": {"notes": ["The direct and indirect gaps are too close to tell which is the smaller.", "The structure is the supercell's average, in LaVO4's symmetry, and the atoms lie up to 0.13 Å from its sites. A learned potential took the relaxation's first steps, and DFT finished it.", "The formation energy is relative to double hcp La, hcp Y (ferromagnetic in r²SCAN, unlike the real metal; the moments lower it by about 40 meV per atom), bcc V and O₂ molecules.", "The LaVO₄ on the hull lies 10 meV per atom below a measured form, which is in space group P2_1/c (COD 2300278)."]}, "run_times": {"this_property": ["r²SCAN single point, 6 runs (12 atoms): from 4 s (6×6×6 k-mesh) to 9 s (4×4×4 k-mesh) on 4 vCPUs (AMD EPYC), summing to 41 s.", "r²SCAN relaxation, 2 runs (12 atoms, 6 steps): 5 s (45 k-points) and 12 s (4×4×4 k-mesh) on 4 vCPUs (AMD EPYC).", "r²SCAN relaxation (96 atoms, 2×2×2 k-mesh, 5 steps): 70 s on 16 vCPUs (AMD EPYC).", "r²SCAN single point with band energies, 7 runs (12 atoms): from 5 s (45 k-points, bands at 22 k-points) to 10 s (4×4×4 k-mesh, bands at 60 k-points) on 4 vCPUs (AMD EPYC), summing to 48 s.", "r²SCAN single point with band energies (96 atoms, 1 k-point, bands at 6 k-points): 36 s on 16 vCPUs (AMD EPYC).", "The learned potential PET-OMat, first guess at the structure, which DFT may not use (12 atoms): 12 s on 4 vCPUs (AMD EPYC).", "The learned potential PET-MAD, relaxations of the shaken end members, with the choice of their supercell (96 atoms): 53 s on 4 vCPUs (Intel Xeon).", "HSE06 single point with band energies, 4 runs (12 atoms, bands at 3 k-points): from 13 s (32 k-points) to 24 s (2×2×2 k-mesh) on 16 vCPUs (AMD EPYC), summing to 76 s.", "icet and the learned potential PET-MAD, search for a special quasirandom structure, and its relaxation to start DFT from (96 atoms): 42 s on 4 vCPUs (Intel Xeon).", "r²SCAN+SOC single point with band energies, 2 runs (12 atoms, 2×2×2 k-mesh, bands at 3 k-points): 8 to 10 s each on 4 vCPUs (AMD EPYC).", "HSE06 single point with unfolded bands (96 atoms, 1 k-point, bands at 3 k-points): 22 min on 16 vCPUs (AMD EPYC).", "Together these used 7.0 vCPU-hours.", "Its runs, timed or not, include those on its pure end members."]}}